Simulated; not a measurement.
{"formula": "SrSbO2I", "space_group": "Cmcm", "property": "spin–orbit splittings at the band edges", "method": {"name": "r²SCAN with spin–orbit coupling", "program": "dft", "known_error": "In our tests on 11 semiconductors with no atom heavier than tellurium, r²SCAN's split-off energies were typically 5% under the measured ones (in Carrier and Wei, arXiv:cond-mat/0403409), while its gaps are usually too narrow, and its spin splittings have had only one test against measurement (Sakano et al., arXiv:1205.3005)."}, "notes": ["The bands, and so the gap, were made self-consistent with spin–orbit coupling, with no atom moved.", "The crystal has an inversion, which with time reversal keeps every level twofold, so no band's spins are split.", "Coordinates of k are in the reciprocal axes of the conventional cell.", "The remaining notes are on the crystal's structure and ground state.", "The gap in r²SCAN is typically 20 to 30% too narrow, by our tests."], "values": {"r²SCAN_gap_without_the_coupling_eV": 3.06, "r²SCAN_gap_with_the_coupling_eV": 3.02, "valence_top_at": "near k = (0.58, 0, 0)", "conduction_bottom_at": "near k = (0.21, 0, 0)", "valence_spin_splitting_meV": 0, "valence_spin_splitting_coefficient_α_eV_Å": 0, "conduction_spin_splitting_meV": 0, "conduction_spin_splitting_coefficient_α_eV_Å": 0}, "structure": {"cell": {"a": 5.836, "b": 13.739, "c": 5.579}, "sites": [["Sr", "4c", 0, 0.1002, 0.25], ["Sb", "4c", 0, 0.4333, 0.25], ["O", "8e", 0.2792, 0, 0], ["I", "4c", 0, 0.7557, 0.25]], "relaxed_in": "r²SCAN", "starting_structure": "a calculated one, made by putting other elements into a structure from the Materials Project or the Crystallography Open Database and relaxing it with the learned potential PET-OMat"}, "ground_state": {"method": "r²SCAN", "program": "dft", "energy_above_hull_meV_per_atom": 0, "magnetic_order": "none"}, "notes_on_the_results": {"notes": ["Without the coupling, neither edge is a threefold level that lies clear of the other bands, so no split-off energy is given."]}, "run_times": {"this_property": ["r²SCAN+SOC single point with band energies (10 atoms, 48 k-points, with a search for the band edges over many further k-points): 17 s on 16 vCPUs (AMD EPYC)."]}}